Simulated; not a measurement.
{"formula": "RhIn", "space_group": "Pm-3m", "property": "core-level binding energy in X-ray photoemission", "of": {"line": "Rh 3d5/2"}, "method": {"name": "HSE06 without the valence electrons' spin–orbit coupling, with a core electron lifted to the Fermi level on one atom in a supercell of 32 atoms, and the valence electrons relaxed (ΔSCF)", "program": "dft", "known_error": "In our tests without moments, this calculation in HSE06 put 15 measured lines of elements past Ti too low by 0.4 to 2.8 eV, so only differences between one element's crystals should be set against measurements."}, "notes": ["The energies are the calculation's own, with no measured line to set their scale. In the supercell, the DFT code's search for a lower state of the electrons was off. Satellites, vibrations and surfaces are left out."], "values": {"binding_energy_from_the_fermi_level_eV": 304.87, "counted_from": "the Fermi level"}, "structure": {"cell": {"a": 3.204}, "sites": [["Rh", "1a", 0, 0, 0], ["In", "1b", 0.5, 0.5, 0.5]], "relaxed_in": "r²SCAN", "starting_structure": "a measured one from the Crystallography Open Database"}, "ground_state": {"method": "r²SCAN", "program": "dft", "energy_above_hull_meV_per_atom": 0, "magnetic_order": "none"}, "notes_on_the_results": {"notes": ["The same calculation in plain r²SCAN gives 307.08 eV. Part of that difference is the core's own, and alike in all of the element's crystals."]}, "run_times": {"this_property": ["HSE06 single point (2 atoms, 1,024 k-points): 21 s on 16 vCPUs (Intel Xeon).", "HSE06 ΔSCF core-level binding energy from a ground state and a spin-polarised core-hole run (32 atoms, 4×4×4 k-mesh): 92 min on 16 vCPUs (AMD EPYC).", "r²SCAN single point (2 atoms, 1,024 k-points): 5 s on 4 vCPUs (AMD EPYC).", "r²SCAN ΔSCF core-level binding energy from a ground state and a spin-polarised core-hole run (32 atoms, 4×4×4 k-mesh): 85 s on 16 vCPUs (Intel Xeon).", "Together these used 25 vCPU-hours."]}}